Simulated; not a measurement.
{"material": "amorphous SiO₂/largely crystalline HfO₂ with an oxide layer of 75% Ge and 25% Pa", "family": "dipole layers between amorphous silica and largely crystalline hafnia", "design": {"dopant": "Pa", "codopant": "Ge", "share": 75}, "added_cations_1e14_per_cm2": {"Ge": 5.44, "Pa": 1.81}, "method": "Learned potentials made this structure. NEP89 quenched the two films, and PET-MAD relaxed them, and then, with every mass set to 25 u, melted the middle of the stack at 5000 K, held it at 3200 K for 4.5 ps, cooled it to 1400 K in 9 ps and then to 100 K, and relaxed it. r²SCAN at 500 eV (PAW, Γ point, dipole correction) then relaxed it for up to 12 steps, towards 0.12 eV/Å. Atoms tagged 0 stayed where the potentials put them, and those tagged 2 moved as one body. The undoped stacks' and crystalline oxides' values were calculated beforehand in the DFT code, with the same PAW files. A threshold shift is the vacuum step of a blank, which is the same stack with a layer of HfO₂, less this stack's.", "check_against_measurements": "This method missed its check: for six elements, differences between mean shifts were 0.32 V off, where 0.25 was allowed and predicting no change gives 0.44. That supports a large change's direction, and not its size. The other quantities are unchecked. No measured shift was compared for Ge. No measured shift was compared for Pa.", "limits": "There is no silicon channel, gate metal or fixed charge, and the layer was put at the interface by hand. The potentials have no explicit long-range electrostatics. PET-MAD's energies favour large dipoles more than r²SCAN's do, so it probably exaggerates differences between layers. The slab's free faces can set its gap. The melt's height is fixed by an assumed volume for each oxide, which the added thickness mostly repeats.", "note": "This is one small glass. Its step scatters from glass to glass by 0.6 to 1.2 V, depending on the layer, so only the mean of many is a prediction. A state's shares are as the DFT code divides it among the atoms, and another division would give other shares.", "zero_of_the_shifts": "The blank only adds HfO₂ to HfO₂, which should shift nothing, yet its vacuum step lies 0.26 ± 0.05 V from that of the stack with no layer, for an unknown cause. So the zero of these shifts is unsure by about that much, and those from the blank were mostly more negative than the measured ones. This layer's mean shift is negative from the blank and positive from the stack with no layer, so the calculation doesn't show which way it moves a threshold.", "threshold_shift_of_all_cells_V": {"mean": -0.126, "standard_error": 0.066, "cells": 125, "mean_from_the_stack_with_no_layer": 0.135}, "r2SCAN": {"vacuum_step_hafnia_less_silica_eV": -1.81, "slab_gap_eV": 3.244, "highest_filled_state_shares": {"Si": 0.0, "O": 0.96, "Hf": 0.04, "Ge": 0.0, "Pa": 0.0}, "lowest_empty_state_shares": {"Si": 0.0, "O": 0.09, "Hf": 0.0, "Ge": 0.0, "Pa": 0.91}, "threshold_shift_V": 0.27, "largest_force_left_eV_per_angstrom": 0.11, "dopants": {"Ge": {"effective_coordination_number": 3.97, "oxygen_bond_angstrom": 1.752, "share_of_its_oxygens_on_Si": 0.24, "share_of_its_oxygens_on_Hf": 0.48}, "Pa": {"effective_coordination_number": 5.03, "oxygen_bond_angstrom": 2.147, "share_of_its_oxygens_on_Si": 0.45, "share_of_its_oxygens_on_Hf": 0.36}}, "Si_O_Si_bridges": 43, "oxygens_on_one_Si": 10, "O_O_bonds": 0}, "structure_from_the_learned_potentials": {"cell_angstrom": [10.5, 10.5, 30.0], "elements": "Si O Si O O O O Si Si Si O Si Si O O O O O Si O O O Si Si O O Si O O Si Si O Si O O O O O Si O O Si O O O O O Si Si O O O O Si Si O O O O O O Si Si O O O O Si O Si O O O Hf Hf O Hf Hf O Hf Hf O O O O O O O O O Hf Hf Hf O O O O O O O Hf Hf Hf Hf O O O O Hf O O O Hf O O Hf O O O O O Hf O O O O O Hf O O O O Hf O Hf Hf Hf Hf O O O O O Hf Ge O O O Ge O Ge O O Ge O O O Pa Pa O O O Ge O Ge O O O O", "tags": "1111100100001101100111010101011000010011100001010010110000011100101110112221112112112111112221111212111212121111121222121121221211121111121112211111111111111111111111111", "positions_angstrom": [[7.535, 5.398, 9.882], [7.811, 8.941, 11.918], [1.347, 3.816, 10.663], [3.556, 1.231, 12.172], [7.172, 0.238, 9.932], [4.228, 0.771, 6.22], [3.615, 0.023, 8.574], [10.238, 6.104, 10.289], [8.544, 1.323, 6.336], [1.654, 8.799, 6.84], [7.317, 7.693, 6.317], [6.32, 3.353, 6.372], [8.932, 7.246, 14.801], [7.13, 3.828, 9.998], [10.498, 6.438, 8.761], [8.417, 6.789, 13.349], [9.078, 5.026, 10.129], [3.289, 8.769, 6.671], [4.272, 9.977, 7.189], [1.92, 9.817, 12.904], [10.196, 0.62, 12.917], [3.869, 3.221, 15.444], [1.027, 1.058, 6.051], [5.825, 3.179, 9.34], [3.034, 5.487, 8.237], [5.132, 2.043, 10.232], [7.544, 6.204, 6.96], [3.36, 9.182, 11.007], [8.376, 9.32, 8.2], [5.086, 1.577, 11.786], [7.468, 2.542, 13.084], [3.107, 3.1, 7.346], [0.102, 6.146, 7.181], [7.594, 2.522, 5.787], [7.888, 10.376, 5.92], [8.414, 2.148, 11.837], [9.104, 5.886, 6.653], [1.35, 9.315, 8.382], [2.653, 10.476, 11.634], [9.687, 0.515, 10.231], [0.898, 5.333, 11.09], [2.081, 4.222, 7.881], [1.308, 1.248, 7.657], [0.946, 4.78, 6.874], [2.177, 1.953, 5.273], [0.502, 2.673, 11.425], [8.712, 1.345, 7.98], [6.675, 9.722, 11.065], [7.343, 9.203, 6.92], [6.665, 4.953, 6.379], [5.896, 2.682, 12.644], [1.139, 9.95, 5.793], [5.841, 0.154, 12.081], [3.667, 5.214, 9.761], [8.544, 0.18, 9.104], [5.803, 9.532, 7.312], [6.145, 2.661, 7.85], [0.892, 7.412, 6.532], [7.179, 6.339, 8.538], [7.995, 3.95, 13.692], [1.158, 3.61, 9.072], [9.87, 1.469, 11.576], [2.012, 0.276, 8.768], [4.918, 3.121, 5.535], [2.978, 4.043, 10.711], [10.025, 1.533, 5.691], [1.835, 0.596, 10.348], [8.247, 7.377, 11.875], [5.029, 4.572, 9.274], [3.613, 2.255, 6.046], [7.171, 6.393, 11.126], [5.802, 8.572, 10.342], [2.029, 9.716, 22.878], [9.035, 8.045, 24.008], [0.296, 5.608, 22.4], [0.106, 6.668, 20.215], [9.117, 2.703, 21.789], [6.692, 7.475, 17.074], [9.044, 4.619, 22.906], [3.957, 1.938, 19.218], [5.422, 7.88, 20.314], [7.285, 6.8, 24.136], [6.178, 5.582, 17.903], [7.074, 9.037, 20.39], [5.533, 1.653, 23.583], [0.143, 9.21, 20.79], [8.729, 5.869, 15.746], [4.146, 3.74, 18.177], [9.048, 10.005, 19.147], [0.271, 1.491, 17.843], [3.776, 0.317, 23.415], [7.277, 0.317, 23.427], [5.532, 8.053, 24.002], [3.988, 6.196, 20.452], [7.525, 1.362, 14.209], [5.118, 7.767, 12.933], [3.945, 1.31, 21.562], [3.787, 9.239, 24.718], [5.949, 2.596, 19.684], [9.035, 1.649, 23.598], [0.251, 0.639, 19.642], [10.267, 5.837, 18.306], [7.275, 0.534, 19.424], [3.796, 5.612, 22.398], [5.082, 7.921, 18.316], [2.034, 1.653, 23.58], [7.061, 6.132, 20.407], [2.024, 7.146, 22.202], [3.115, 5.431, 18.794], [7.107, 1.12, 21.566], [8.927, 1.871, 19.963], [3.758, 8.899, 20.438], [2.045, 2.73, 21.785], [5.546, 4.625, 22.895], [6.957, 9.524, 17.527], [0.274, 0.315, 23.426], [5.526, 7.145, 22.196], [3.785, 6.798, 24.139], [7.363, 3.768, 21.325], [0.281, 9.235, 24.727], [3.801, 3.731, 21.21], [7.086, 4.407, 19.252], [7.275, 9.238, 24.727], [5.022, 0.736, 15.353], [2.045, 4.623, 22.897], [0.286, 6.794, 24.145], [0.294, 3.78, 21.371], [7.3, 5.609, 22.398], [1.353, 4.752, 18.869], [3.431, 5.929, 16.848], [0.704, 6.462, 16.625], [5.534, 9.718, 22.866], [4.995, 4.529, 16.38], [5.102, 0.228, 19.021], [3.553, 9.429, 18.16], [8.953, 8.196, 20.166], [5.562, 2.704, 21.855], [2.031, 8.048, 24.007], [2.353, 7.414, 18.648], [2.391, 8.92, 16.455], [0.32, 1.275, 21.648], [9.038, 7.142, 22.2], [9.029, 9.712, 22.881], [1.817, 8.222, 20.399], [9.388, 1.701, 16.886], [5.285, 8.614, 15.776], [9.682, 7.38, 11.103], [1.888, 9.939, 19.143], [8.245, 4.188, 15.401], [8.635, 7.29, 18.362], [4.686, 7.453, 14.593], [6.78, 3.664, 16.168], [2.014, 1.112, 15.031], [4.501, 7.941, 11.305], [3.339, 1.021, 17.452], [2.045, 2.03, 19.879], [9.405, 0.245, 15.806], [6.966, 0.016, 15.712], [0.658, 10.095, 14.544], [9.558, 3.174, 15.948], [7.726, 1.464, 17.512], [3.824, 6.52, 10.644], [2.235, 7.16, 16.238], [7.844, 8.237, 15.485], [3.526, 1.558, 15.762], [8.869, 4.439, 18.555], [5.692, 6.172, 15.326], [10.301, 8.087, 14.617], [2.959, 7.106, 14.585]]}, "structure_after_r2SCAN": {"cell_angstrom": [10.5, 10.5, 30.0], "elements": "Si O Si O O O O Si Si Si O Si Si O O O O O Si O O O Si Si O O Si O O Si Si O Si O O O O O Si O O Si O O O O O Si Si O O O O Si Si O O O O O O Si Si O O O O Si O Si O O O Hf Hf O Hf Hf O Hf Hf O O O O O O O O O Hf Hf Hf O O O O O O O Hf Hf Hf Hf O O O O Hf O O O Hf O O Hf O O O O O Hf O O O O O Hf O O O O Hf O Hf Hf Hf Hf O O O O O Hf Ge O O O Ge O Ge O O Ge O O O Pa Pa O O O Ge O Ge O O O O", "tags": "1111100100001101100111010101011000010011100001010010110000011100101110112221112112112111112221111212111212121111121222121121221211121111121112211111111111111111111111111", "positions_angstrom": [[7.505, 5.418, 9.89], [7.728, 9.03, 11.753], [1.319, 3.87, 10.67], [3.487, 1.319, 12.16], [7.108, 0.292, 9.828], [4.228, 0.771, 6.22], [3.615, 0.023, 8.574], [10.207, 6.147, 10.296], [8.544, 1.323, 6.336], [1.654, 8.799, 6.84], [7.317, 7.693, 6.317], [6.32, 3.353, 6.372], [8.688, 7.606, 14.814], [7.118, 3.842, 9.975], [10.498, 6.438, 8.761], [8.256, 7.065, 13.366], [9.048, 5.067, 10.161], [3.289, 8.769, 6.671], [4.272, 9.977, 7.189], [1.716, 10.091, 12.949], [9.978, 0.808, 12.955], [3.522, 3.685, 15.512], [1.027, 1.058, 6.051], [5.8, 3.218, 9.321], [3.034, 5.487, 8.237], [5.051, 2.089, 10.176], [7.544, 6.204, 6.96], [3.154, 9.226, 11.111], [8.376, 9.32, 8.2], [5.0, 1.676, 11.738], [7.326, 2.781, 13.048], [3.107, 3.1, 7.346], [0.102, 6.146, 7.181], [7.594, 2.522, 5.787], [7.888, 10.376, 5.92], [8.305, 2.356, 11.833], [9.104, 5.886, 6.653], [1.35, 9.315, 8.382], [2.526, 10.596, 11.656], [9.598, 0.585, 10.29], [0.867, 5.385, 11.1], [2.081, 4.222, 7.881], [1.308, 1.248, 7.657], [0.946, 4.78, 6.874], [2.177, 1.953, 5.273], [0.439, 2.744, 11.432], [8.712, 1.345, 7.98], [6.557, 9.815, 10.967], [7.343, 9.203, 6.92], [6.665, 4.953, 6.379], [5.764, 2.84, 12.561], [1.139, 9.95, 5.793], [5.781, 0.266, 12.017], [3.643, 5.251, 9.77], [8.544, 0.18, 9.104], [5.803, 9.532, 7.312], [6.145, 2.661, 7.85], [0.892, 7.412, 6.532], [7.179, 6.339, 8.538], [7.784, 4.228, 13.638], [1.157, 3.632, 9.082], [9.733, 1.62, 11.577], [2.012, 0.276, 8.768], [4.918, 3.121, 5.535], [2.949, 4.093, 10.735], [10.025, 1.533, 5.691], [1.786, 0.68, 10.316], [8.165, 7.474, 11.822], [5.026, 4.629, 9.311], [3.613, 2.255, 6.046], [7.113, 6.44, 11.112], [5.619, 8.682, 10.301], [1.699, 10.269, 22.902], [8.705, 8.597, 24.033], [-0.034, 6.161, 22.424], [-0.224, 7.207, 20.226], [8.788, 3.237, 21.817], [6.432, 7.88, 17.092], [8.715, 5.171, 22.93], [3.645, 2.418, 19.26], [5.124, 8.382, 20.314], [6.956, 7.352, 24.161], [5.882, 6.003, 17.943], [6.764, 9.558, 20.418], [5.204, 2.205, 23.607], [-0.175, 9.738, 20.84], [8.451, 6.242, 15.761], [3.826, 4.209, 18.229], [8.739, 10.522, 19.173], [-0.025, 2.018, 17.9], [3.446, 0.87, 23.44], [6.948, 0.869, 23.451], [5.203, 8.606, 24.026], [3.684, 6.716, 20.481], [7.353, 1.654, 14.224], [4.974, 7.888, 12.923], [3.635, 1.835, 21.58], [3.458, 9.792, 24.743], [5.647, 3.095, 19.708], [8.706, 2.201, 23.623], [-0.051, 1.162, 19.682], [9.975, 6.318, 18.336], [6.959, 1.043, 19.449], [3.466, 6.164, 22.423], [4.796, 8.379, 18.306], [1.705, 2.205, 23.605], [6.738, 6.658, 20.427], [1.694, 7.698, 22.226], [2.822, 5.91, 18.842], [6.785, 1.652, 21.596], [8.588, 2.404, 19.988], [3.452, 9.395, 20.419], [1.705, 3.28, 21.812], [5.216, 5.178, 22.92], [6.677, 9.922, 17.53], [-0.055, 0.867, 23.45], [5.196, 7.698, 22.22], [3.456, 7.35, 24.164], [7.032, 4.305, 21.378], [-0.049, 9.787, 24.751], [3.47, 4.263, 21.243], [6.808, 4.892, 19.312], [6.945, 9.79, 24.751], [4.822, 1.258, 15.485], [1.715, 5.175, 22.921], [-0.044, 7.346, 24.17], [-0.04, 4.328, 21.409], [6.971, 6.162, 22.422], [1.054, 5.269, 18.959], [3.162, 6.381, 16.895], [0.44, 6.889, 16.654], [5.205, 10.27, 22.891], [4.704, 4.96, 16.429], [4.821, 0.716, 19.038], [3.251, 9.901, 18.192], [8.64, 8.726, 20.178], [5.234, 3.244, 21.886], [1.702, 8.601, 24.031], [2.058, 7.899, 18.675], [2.138, 9.341, 16.462], [-0.015, 1.826, 21.677], [8.709, 7.694, 22.225], [8.699, 10.265, 22.905], [1.489, 8.736, 20.405], [9.137, 2.121, 16.867], [5.07, 9.087, 15.658], [9.631, 7.417, 11.111], [1.566, 10.433, 19.154], [7.959, 4.569, 15.347], [8.318, 7.768, 18.374], [4.447, 7.843, 14.584], [6.471, 4.111, 16.102], [1.82, 1.445, 15.031], [4.357, 8.03, 11.294], [3.027, 1.488, 17.496], [1.732, 2.537, 19.923], [9.266, 0.662, 15.822], [6.712, 0.378, 15.743], [0.474, 10.422, 14.588], [9.283, 3.6, 15.943], [7.463, 1.859, 17.457], [3.743, 6.588, 10.618], [1.976, 7.575, 16.25], [7.605, 8.622, 15.478], [3.27, 2.006, 15.805], [8.579, 4.934, 18.604], [5.427, 6.608, 15.414], [10.069, 8.446, 14.668], [2.713, 7.529, 14.6]]}, "run_times": ["melt and quench of 2 cells with the learned potential PET-MAD, 64 runs (169 atoms): 3,075 to 6,263 s each on 4 vCPUs (AMD EPYC, Intel Xeon).", "r²SCAN relaxation, 128 runs (169 atoms): 196 to 2,552 s each on 16 vCPUs (AMD EPYC, Intel Xeon).", "HSE06 single point, 4 runs (169 atoms): 433 to 587 s each on 16 vCPUs (AMD EPYC)."]}